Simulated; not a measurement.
{"formula": "Co3Ni4Pt4", "space_group": "Immm", "property": "Bader charges", "method": {"name": "r²SCAN, with Bader's analysis of the density", "program": "our DFT code", "known_error": "In our tests on over 100 crystals, our DFT code's and VASP's mean charges of an element differed by 0.01 e in the median, and by about 0.3 e at most, in perchlorates, where our DFT code's match a calculation with all the electrons."}, "notes": ["Sites are numbered by element in the order of the structure's list, and are given only where an element's atoms differ by 0.05 e or more.", "A Bader charge is not an oxidation state: in a salt it's usually smaller, and in an alloy it also counts how the atoms share the space.", "Our own script averages the atoms' charges, and gives any maximum of the density on a bond between two like atoms of a non-metal or metalloid to those atoms.", "Electrons between the atoms, as in an electride, count as an atom's unless the density has a maximum there.", "The values leave out spin–orbit coupling.", "The remaining notes are on the crystal's structure and ground state.", "r²SCAN puts the magnetic metals Cr, Fe and Co too low in energy beside many of their compounds, so one that has been made can seem unstable, most of all where that element is among its competing phases.", "r²SCAN can give a metal moments that are too large, or that the real one lacks, and can choose the wrong order."], "structure": {"cell": {"a": 2.648, "b": 3.62, "c": 28.816}, "sites": [["Co", "2a", 0, 0, 0], ["Co", "4i", 0, 0, 0.364], ["Ni", "4i", 0, 0, 0.0938], ["Ni", "4i", 0, 0, 0.271], ["Pt", "4i", 0, 0, 0.1824], ["Pt", "4i", 0, 0, 0.4523]], "relaxed_in": "r²SCAN", "starting_structure": "a calculated one from the Alexandria database"}, "values": {"mean_charges_e": {"Co": 0.51, "Ni": 0.22, "Pt": -0.6}, "charges_of_unlike_sites_e": {"Co1": 0.58, "Co2": 0.47, "Ni1": 0.2, "Ni2": 0.25}, "mean_basin_volumes_Å3": {"Co": 10.0, "Ni": 10.4, "Pt": 16.6}}, "ground_state": {"method": "r²SCAN", "program": "our DFT code", "energy_above_hull_meV_per_atom": 25, "magnetic_order": "ferromagnetic"}, "run_times": {"this_property": ["Our DFT code, r²SCAN single point with Bader charges (11 atoms, 640 k-points, spin-polarised): 95 s on 16 vCPUs (AMD EPYC)."]}}